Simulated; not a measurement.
{"formula": "Mg3GaBi2", "space_group": "C2/m", "property": "optical response and colour of a metal", "method": {"name": "r²SCAN+rVV10", "program": "dft", "known_error": "In our tests on 21 metals, its reflectance near 633 nm missed the measured one by 4 percentage points in the median, but by 19 to 28 in copper, TiN and AuAl₂, and in an earlier test by 38 in VN."}, "notes": ["The spectrum is that of independent particles, without local fields or spin–orbit coupling. The free electrons' damping isn't calculated, but taken as 0.1 eV. The transitions between bands are smeared by 0.1 eV, and their lifetimes, which would smooth peaks and dips, are left out.", "A reflectance is a flat surface's at normal incidence, and the colour is that of its mirror reflection in daylight. They and ε are means over polarisations. The film is free-standing and has that mean ε, and the sunlight is AM1.5G. The sphere is far smaller than the wavelength, and a value for a range is a mean over photon energy.", "The lowest plasmon is taken as the first energy at which ε₁ rises through zero with an ε₂ under 2, or under 5 if that zero is sharp. The strongest peak of energy loss can lie far higher. Over 8 eV ε₁ often grazes zero, so the plasmon can be many eV wide, and another zero could have counted. Its energy hasn't been tested against measurement."], "structure": {"cell": {"a": 15.663, "b": 4.476, "c": 4.204, "beta": 100.03}, "sites": [["Mg", "2a", 0, 0, 0], ["Mg", "4i", 0.3474, 0, 0.8554], ["Ga", "2d", 0, 0.5, 0.5], ["Bi", "4i", 0.1511, 0, 0.6501]], "relaxed_in": "r²SCAN+rVV10", "starting_structure": "a calculated one from the Alexandria database"}, "values": {"unscreened_plasma_energy_of_free_electrons_eV": 4.08, "least_unscreened_plasma_energy_over_polarisations_eV": 3.15, "polarisation_of_plasmon_and_onset": "in the direction in which the crystal conducts best", "lowest_plasmon_eV": 13.61, "interband_onset_eV": null, "reflectance_percent": {"450 nm": 66, "550 nm": 64, "633 nm": 57, "650 nm": 56}, "permittivity_at_633_nm": {"ε1": 8.7, "ε2": 34}, "interband_ε2": {"0.5 eV": 27, "0.75 eV": 29, "1 eV": 25, "1.25 eV": 30, "1.5 eV": 35, "2 eV": 35, "3 eV": 18, "5 eV": 4.9}, "colour_CIELAB": {"L*": 83, "a*": -2, "b*": -3, "C*": 4}, "sunlight_absorbed_by_an_opaque_piece_percent": 40, "daylight_through_a_10_nm_film_percent": 12, "width_of_hyperbolic_range_eV": 0.0, "absorption_of_a_small_sphere_in_water_um2_per_um3": {"400 to 700 nm": 9.2, "700 to 1350 nm": 4.1}, "mean_interband_ε2_from_800_to_2500_nm": 29}, "ground_state": {"method": "r²SCAN+rVV10", "program": "dft", "energy_above_hull_meV_per_atom": 113, "magnetic_order": "none"}, "notes_on_the_results": {"notes": ["The free electrons' plasma energy is 4.08 eV (4.7 nearly perpendicular to the ab plane, 4.2 along b and 3.2 at 5° from a). The plasmon is given for light polarised in the direction in which the crystal conducts best. That polarisation's ε₁ first rises through zero at 1.16 eV, but with an ε₂ of 20 that is too damped to count as a plasmon. The lowest zero that is sharp, or has little loss, is the plasmon at 13.61 eV.", "Up to 8 eV, the mean ε₂ of the transitions between bands has a local peak of 39 at 2.1 eV. For light polarised in the direction in which the crystal conducts best, the ε₂ of the transitions between bands is already over 1 at 0.3 eV, the lowest energy that is looked at, so no onset is given. A clear window, in which it stays under 1 just above the plasmon, is looked for only where the plasmon lies under 5 eV.", "At 633 nm, by axis, ε is 1.7 + 35i at 49° from c, 9.0 + 39i along b and 15 + 28i at 39° from a. Depending on the polarisation, the reflectance runs from 45 to 65%, a contrast of 20 points.", "The absorption of a small sphere of it in water has no strong, clear peak between 0.5 and 5 eV, but rises to 63 μm² per μm³ by 5 eV. The sphere's plasmon needs ε₁ near −3.5 and a small ε₂.", "From 0.44 eV to 1.17 eV, ε₁ is negative for one polarisation and positive for another, and that is the widest of several such stretches. But to count as hyperbolic it has to be larger in size than ε₂ in both, and no such range is 0.05 eV wide. Within that stretch it comes nearest at 0.73 eV, where ε is −18 + 32i at 3° from c and 18 + 32i nearly perpendicular to the bc plane."]}, "run_times": {"this_property": ["r²SCAN+rVV10 single point with independent-particle optics (6 atoms, 400 k-points, 200-point k-mesh for the optics, 79 bands, k·p interpolation between the k-points): 58 s on 4 vCPUs (Intel Xeon)."]}}